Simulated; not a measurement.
{"formula": "Mg3Zr2", "space_group": "R-3m", "property": "Bader charges", "method": {"name": "r²SCAN, with Bader's analysis of the density", "program": "our DFT code", "known_error": "In our tests on over 100 crystals, our DFT code's and VASP's mean charges of an element differed by 0.01 e in the median, and by about 0.3 e at most, in perchlorates, where our DFT code's match a calculation with all the electrons."}, "notes": ["Sites are numbered by element in the order of the structure's list, and are given only where an element's atoms differ by 0.05 e or more.", "A Bader charge is not an oxidation state: in a salt it's usually smaller, and in an alloy it also counts how the atoms share the space.", "Our own script averages the atoms' charges, and gives any maximum of the density on a bond between two like atoms of a non-metal or metalloid to those atoms.", "Electrons between the atoms, as in an electride, count as an atom's unless the density has a maximum there."], "structure": {"cell": {"a": 3.227, "c": 38.796}, "sites": [["Mg", "3a", 0, 0, 0], ["Mg", "6c", 0, 0, 0.4002], ["Zr", "6c", 0, 0, 0.1984]], "relaxed_in": "r²SCAN", "starting_structure": "a calculated one from the Alexandria database"}, "values": {"mean_charges_e": {"Mg": 0.3, "Zr": -0.44}, "charges_of_unlike_sites_e": {"Mg1": -0.37, "Mg2": 0.63}, "mean_basin_volumes_Å3": {"Mg": 20.0, "Zr": 28.4}}, "ground_state": {"method": "r²SCAN", "program": "our DFT code", "energy_above_hull_meV_per_atom": 55, "magnetic_order": "none"}, "run_times": {"this_property": ["Our DFT code, r²SCAN single point with Bader charges (5 atoms, 1,024 k-points): 30 s on 4 vCPUs (AMD EPYC)."]}}